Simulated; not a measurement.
{"formula": "Y5Ag2In4", "space_group": "Pbam", "property": "relaxed structure and formation energy", "method": {"name": "r²SCAN", "program": "dft", "known_error": "On alloys and other crystals with few anions or none in our tests, it missed measured formation enthalpies by 0.05 eV per atom and volumes by 1.5% on average. Its competing phases and elements may have used any of our builds. Put on one zero, their energies agreed within 0.13 meV per atom in nine of ten, but about one magnetic run in fifty ended in another state."}, "notes": ["A learned potential took the relaxation's first steps, and DFT finished it. No distortion of lower symmetry was looked for, except any that an order of spins or orbitals brings, so the crystal may be unstable against one.", "The hull is built from a list of measured and predicted phases of these elements, in the same method. Most of those were relaxed by a learned potential and then loosely by DFT, which in a few left the potential's cell as it was.", "In our tests the cohesive energies of 22 transition metals missed by 0.4 eV per atom on average, and a compound carries its elements' errors in proportion.", "The states at the Fermi level are averaged over about 0.1 eV.", "A label such as Y1 counts that element's sites, in the structure's order.", "The formation energy is relative to hcp Y (ferromagnetic in r²SCAN, unlike the real metal; the moments lower that metal by about 40 meV per Y atom), fcc Ag and tetragonal In.", "Our list of phases has no other structure of this formula, so none was compared."], "caution": "Some of these results are doubtful; see the notes after them.", "values": {"formation_energy_eV_per_atom": -0.543, "energy_above_hull_meV_per_atom": 6, "cohesive_energy_eV_per_atom": 3.81, "band_gap_eV": 0.0, "states_at_fermi_level_per_eV_per_atom": 0.62, "unenhanced_sommerfeld_coefficient_mJ_per_K2_per_mol_of_atoms": 1.45, "density_g_per_cm3": 6.71, "volume_Å3_per_atom": 25.17, "magnetic_order": "ferromagnetic", "kind_of_order_is_decided_in_this_method": false, "net_moment_μB_per_formula_unit": 0.2, "dimensions_of_bonding": 3, "is_polar": false, "nearest_neighbours_Å": {"Ag–In": 2.95, "Y–Ag": 2.97, "Y–In": 3.26}, "neighbours": {"Y1": "8 In (4 at 3.26 and 4 at 3.40 Å) and 4 Y (2 at 3.42 and 2 at 3.69 Å) [cuboctahedron]", "Y2": "2 Ag at 2.97 Å (77° apart), 6 In (4 at 3.28 and 2 at 3.32 Å) and 4 Y (1 at 3.42, 1 at 3.48 and 2 at 3.69 Å)", "Y3": "4 Ag (2 at 3.00 and 2 at 3.04 Å), 6 In (2 at 3.29, 2 at 3.40 and 2 at 3.44 Å) and 2 Y at 3.69 Å", "Ag": "3 In (1 at 2.95, 1 at 3.03 and 1 at 3.30 Å) and 6 Y (2 at 2.97, 2 at 3.00 and 2 at 3.04 Å)", "In1": "2 Ag at 2.95 and 3.30 Å, 8 Y (2 at 3.28, 4 at 3.40 and 2 at 3.44 Å) and 3 In (1 at 3.46 and 2 at 3.69 Å)", "In2": "1 Ag at 3.03 Å, 8 Y at 3.26 to 3.32 Å and 3 In (1 at 3.46 and 2 at 3.69 Å)"}, "shortest_distances_of_other_pairs_Å": {"Ag–Ag": 3.69}, "lowest_mixture_of_other_formulas": [{"formula": "YAgIn", "space_group": "P-62m", "share_of_atoms": 0.545, "formation_energy_eV_per_atom": -0.513, "structure_is_by_analogy": true}, {"formula": "Y3In2", "space_group": "I4/mcm", "share_of_atoms": 0.455, "formation_energy_eV_per_atom": -0.592, "structure_is_by_analogy": true}], "energy_above_that_mixture_meV_per_atom": 6}, "structure": {"cell": {"a": 8.191, "b": 18.333, "c": 3.688}, "sites": [["Y", "2a", 0, 0, 0], ["Y", "4g", 0.1206, 0.422, 0], ["Y", "4g", 0.2285, 0.2135, 0], ["Ag", "4h", 0.0212, 0.3034, 0.5], ["In", "4h", 0.0897, 0.8497, 0.5], ["In", "4h", 0.2095, 0.5676, 0.5]], "relaxed_in": "r²SCAN", "before_relaxation": {"source": "a guess, made by putting other elements into another crystal's structure, and relaxing or resizing it with learned potentials", "space_group": "Pbam", "cell": {"a": 8.204, "b": 18.321, "c": 3.699}, "sites": [["Y", "2a", 0, 0, 0], ["Y", "4g", 0.1221, 0.4217, 0], ["Y", "4g", 0.2267, 0.2129, 0], ["Ag", "4h", 0.0199, 0.303, 0.5], ["In", "4h", 0.093, 0.8486, 0.5], ["In", "4h", 0.2073, 0.5676, 0.5]]}}, "notes_on_the_results": {"notes": ["The relaxed crystal is itself among the listed phases, one built by analogy with a form of Sc₅Rh₂In₄.", "The magnetic order is undecided, since the lowest states are too close to rank with confidence. DFT often gives a metal weak moments that the real one lacks, so this one's may not be real."]}, "run_times": {"relaxation_and_ground_state": ["The learned potential PET-MAD, first guess at the structure, which DFT may not use (22 atoms): 9 s on 4 vCPUs (Intel Xeon).", "r²SCAN single point, 2 runs (22 atoms): 25 s (64 k-points, light settings) and 58 s (16 k-points, spin-polarised) on 4 vCPUs (AMD EPYC).", "r²SCAN single point, 9 runs: from 12 s (22 atoms, 64 k-points, spin-polarised, light settings) to 5.7 min (44 atoms, 30 k-points, spin-polarised, light settings) on 16 vCPUs, summing to 13 min.", "r²SCAN relaxation (22 atoms, 80 k-points, spin-polarised, 4 steps): 52 s on 16 vCPUs (AMD EPYC).", "r²SCAN single point with band energies (22 atoms, 180 k-points, bands at 110 k-points, spin-polarised): 2.0 min on 16 vCPUs (AMD EPYC).", "Together these used 4.3 vCPU-hours."]}}